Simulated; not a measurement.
{"property": "core-level binding energies and their shifts (XPS)", "surface": "bare NiSi(010), in the setting Pnma, whose b is the shortest axis", "species": "AlMe2Cl (chlorodimethylaluminium), adsorbed whole. Its Al is bonded to 2 Ni of the surface; its Cl is bonded to 1 Si of the surface; 1 of its C is bonded to 1 Ni of the surface.", "structure_from": "r²SCAN+rVV10 in our DFT code relaxed it, after a search with a learned potential. It's the lowest structure found in which the adsorbate stays whole, but the search also met a lower product of a reaction. In that functional it lies at -1.90 eV from the clean slab and the free adsorbate.", "series": ["Core levels after adsorption of the methylaluminium chlorides on bare NiSi(010), in the setting Pnma, whose b is the shortest axis, changing the number of Cl", "Core levels after adsorption of compounds of Al on bare NiSi(010), in the setting Pnma, whose b is the shortest axis, changing the ligands", "Core levels after adsorption of AlMe2Cl on bare silicides and aluminides, changing the compound"], "slab": "The slab was cut from the bulk crystal, with 5 atomic layers. The lowest 2 are held at the bulk's places. Here its cell has 40 Ni, 40 Si, Al, 2 C, 6 H and Cl in all, on 1.13 nm², which makes 0.89 of the added species per nm². This five-layer slab takes a (1×2) distortion of up to 0.5 Å, which is calculated and not a measured one, and an adsorbate can change it. The clean face is metastable, as a rearranged form of a slab of 80 atoms lies about 0.1 eV lower in r²SCAN+rVV10.", "definition": "A binding energy is the energy that takes one electron out of that atom's core shell, with the other electrons relaxed and the nuclei held, as in the main line of an X-ray photoelectron spectrum (XPS). It counts from the Fermi level. For a shift from a gas, the clean face's work function is added. A shift is this line less the other, so that a positive one is a higher binding energy. Its initial-state part is the change in the depth of the shell's Kohn–Sham level without a hole, and its final-state part is the rest, which is negative where the hole is better screened. Satellites, multiplets and vibrations are left out.", "method": "Plane-wave PAW DFT in VASP 6.6.1, in r²SCAN, RPBE and PBEsol, all on that one structure, with a cutoff of 450 eV, real-space projectors, Gaussian smearing of 0.15 eV, a shifted 3×3 mesh, and the Coulomb kernel cut off across the vacuum. The PAW files are Ni, Si_GW, Al_GW, C, H and Cl_GW. Each energy is the difference of two self-consistent total energies, with and without the hole (ΔSCF). The hole is spherical and has no spin, and the rest of the core is frozen. The runs have no spin. The electron goes to the Fermi level. Our own classical correction, for a charge and its mirror image with the calculated dipole, takes out the repulsion of the hole's periodic images. Charges are Bader's, from critic2, and count the hole's own. They're only a rough guide to a shift, since a hole makes its atom's basin swell, and the border between two atoms of one element moves easily. So a species' gain of Bader electrons overstates what the hole draws from the slab, most of all where its atom is bonded to the surface. A bond here is a distance within about 0.4 Å of the sum of two covalent radii.", "scale": "The calculation gives only differences, so each functional is made to match one measured line of each element, which no shift depends on: Al 2p3/2 at 72.7 eV from the Fermi level in aluminium (as given by Preobrajenski et al., 2021); Cl 2p3/2 at 207.39 eV in HCl gas (as given by Beach, 1985); C 1s at 290.84 eV in CH4 gas (as given by Wang and Chong, 2025); Ni 2p3/2 at 852.8 eV from the Fermi level in NiAl (as given by Hsu et al., 1988); Si 2p3/2 at 107.1 eV in SiH4 gas (our estimate from the 107.3 eV that Ozaki et al., 2016 give for Si 2p, which we take for the doublet's centre).", "known_errors": "Our lab check was on faces of metals, clean and with atoms or small molecules. r²SCAN missed 19 measured shifts of the substrate's own top atoms by 0.07 eV on average, or 20% of their mean size (RPBE by 0.06 eV and PBEsol by 0.06 eV), and by 0.1 at most, and had the right sign in 15 of the 15 of 0.2 eV or more. It missed 34 binding energies by 0.20 eV on average, or 0.05% (RPBE by 0.26 eV and PBEsol by 0.27 eV), and by 0.7 at most. In a change of those from one species or surface to another it missed by 0.29 eV, or 23% of the changes' mean size. That met our own marks. It had no case like this one, with such a species on this sort of substrate, so these values' errors may be larger. The scale of Al and Ni is set in a metallic crystal, and carries over to other materials less well. On such scales r²SCAN's binding energies of gases were off from measurements by -0.1 to +0.1 eV for Sn, -1.2 to -0.3 eV for Ti, -1.1 to -0.3 eV for Cr, +0.3 to +0.4 eV for Fe and +0.2 to +0.9 eV for Co (at most 0.3%), and no other element was tested. A distance between such a line and another element's has that error too, and shifts between like compounds should be surer. On the molecules by which we chose the PAW files, r²SCAN's shifts differed on average from those of all-electron PySCF, whose whole core relaxes, by 0.15 eV for Al (6%; 6 molecules; 0.09 eV in the final-state part alone), 0.09 eV for Cl (3%; 7 molecules; 0.03 eV in the final-state part alone), 0.05 eV for C (1%; 10 molecules; 0.03 eV in the final-state part alone), 0.08 eV for Ni (8%; 3 molecules; 0.23 eV in the final-state part alone) and 0.18 eV for Si (7%; 6 molecules; 0.11 eV in the final-state part alone). In tests on Al, Cu or Ru, a line moved by 0.02 eV on average and 0.07 at most with the holes twice as far apart, at the same coverage (6 holes, in PBEsol); by 0.01 eV on average and 0.02 at most with a finer k-mesh (6 holes, in PBEsol); by 0.04 eV on average and 0.14 at most with a cutoff of 600 eV and exact projectors (6 holes, in r²SCAN). At the top of a tall species the holes' distance moved one by 0.11 eV. No thicker slab of a metal was tested. No shift of a surface species from a free molecule was checked against measurements, and such a one also has the error of the face's vacuum level. The lines are for this coverage, and include the field of the species in the other cells. In three PBEsol tests outside metals, a quarter of the coverage moved a line by 0.14 to 0.37 eV, or 14 to 27% of the species' change to the vacuum level. A line also depends on its structure: bonds 0.02 Å shorter moved one molecule's Hf 4f by 0.22 eV.", "substrate": {"about": "Its own lines are of a hole in a supercell of 96 atoms of the bulk crystal, at the slab's calculated lattice. The scales' crystals have lattices of their own, so even a pure metal's line can differ a little from the one that sets its scale.", "binding_energy_eV": {"Ni 2p3/2": {"r²SCAN": 853.74, "RPBE": 853.68, "PBEsol": 853.66}, "Si 2p3/2": {"r²SCAN": 99.57, "RPBE": 99.68, "PBEsol": 99.77}}, "clean_face's_work_function_eV": {"r²SCAN": 4.72, "RPBE": 4.54, "PBEsol": 4.73}, "work_function_with_the_species_in_r²SCAN_eV": 4.43}, "lines": [{"line": "Al 2p3/2", "atom": "Al1", "which_is": "Al in AlMe2Cl, bonded to 2 C and Cl, and to 2 Ni of the surface", "atoms_like_it_with_itself": 1, "bond_lengths_ang": {"C": [1.94, 2.04], "Cl": [2.46], "surface Ni": [2.43, 2.44]}, "height_over_the_clean_face's_outermost_heavy_atom_ang": 2.1, "binding_energy_eV": {"r²SCAN": 73.2, "RPBE": 73.2, "PBEsol": 73.16}, "shifts": [{"from": "free AlMe2Cl's Al bonded to 2 C and Cl", "eV": {"r²SCAN": -2.54, "RPBE": -2.59, "PBEsol": -2.48}, "initial-state_part_in_r²SCAN_eV": 0.33, "final-state_part_in_r²SCAN_eV": -2.87}], "in_r²SCAN": {"bader_charge_without_and_with_the_hole_e": [2.17, 1.58], "species'_gain_of_bader_electrons_with_the_hole": 1.21, "correction_for_the_hole's_images_already_included_eV": -0.03}}, {"line": "Cl 2p3/2", "atom": "Cl2", "which_is": "Cl in AlMe2Cl, bonded to Al, and to Si of the surface", "atoms_like_it_with_itself": 1, "bond_lengths_ang": {"Al": [2.46], "surface Si": [2.23]}, "height_over_the_clean_face's_outermost_heavy_atom_ang": 2.1, "binding_energy_eV": {"r²SCAN": 199.41, "RPBE": 199.38, "PBEsol": 199.41}, "shifts": [{"from": "free AlMe2Cl's Cl bonded to Al", "eV": {"r²SCAN": -1.22, "RPBE": -1.37, "PBEsol": -1.23}, "initial-state_part_in_r²SCAN_eV": 1.59, "final-state_part_in_r²SCAN_eV": -2.81}], "in_r²SCAN": {"bader_charge_without_and_with_the_hole_e": [-0.81, -0.13], "species'_gain_of_bader_electrons_with_the_hole": 0.41, "correction_for_the_hole's_images_already_included_eV": -0.02}}, {"line": "C 1s", "atom": "C3", "which_is": "C in AlMe2Cl, bonded to 3 H and Al, and to Ni of the surface", "atoms_like_it_with_itself": 1, "bond_lengths_ang": {"H": [1.09, 1.1, 1.1], "Al": [2.04], "surface Ni": [2.23]}, "height_over_the_clean_face's_outermost_heavy_atom_ang": 2.4, "binding_energy_eV": {"r²SCAN": 283.58, "RPBE": 283.64, "PBEsol": 283.68}, "shifts": [{"from": "free AlMe2Cl's C bonded to 3 H and Al", "eV": {"r²SCAN": -1.6, "RPBE": -1.7, "PBEsol": -1.58}, "initial-state_part_in_r²SCAN_eV": 0.94, "final-state_part_in_r²SCAN_eV": -2.54}], "in_r²SCAN": {"bader_charge_without_and_with_the_hole_e": [-0.65, -1.38], "species'_gain_of_bader_electrons_with_the_hole": 0.49, "correction_for_the_hole's_images_already_included_eV": -0.05}}, {"line": "C 1s", "atom": "C4", "which_is": "C in AlMe2Cl, bonded to 3 H and Al", "atoms_like_it_with_itself": 1, "bond_lengths_ang": {"H": [1.09, 1.09, 1.09], "Al": [1.94]}, "height_over_the_clean_face's_outermost_heavy_atom_ang": 3.6, "binding_energy_eV": {"r²SCAN": 283.55, "RPBE": 283.64, "PBEsol": 283.65}, "shifts": [{"from": "free AlMe2Cl's C bonded to 3 H and Al", "eV": {"r²SCAN": -1.63, "RPBE": -1.7, "PBEsol": -1.62}, "initial-state_part_in_r²SCAN_eV": 0.22, "final-state_part_in_r²SCAN_eV": -1.85}], "in_r²SCAN": {"bader_charge_without_and_with_the_hole_e": [-0.74, -1.38], "species'_gain_of_bader_electrons_with_the_hole": 0.46, "correction_for_the_hole's_images_already_included_eV": -0.18}}, {"line": "Ni 2p3/2", "atom": "Ni5", "which_is": "surface Ni bonded to 4 Si, and to C and Al of the species", "atoms_like_it_with_itself": 1, "bond_lengths_ang": {"Si": [2.26, 2.32, 2.37, 2.37], "species C": [2.23], "species Al": [2.44]}, "height_over_the_clean_face's_outermost_heavy_atom_ang": 0.3, "binding_energy_eV": {"r²SCAN": 853.13, "RPBE": 853.08, "PBEsol": 853.08}, "shifts": [{"from": "the substrate's own line", "eV": {"r²SCAN": -0.61, "RPBE": -0.6, "PBEsol": -0.58}, "initial-state_part_in_r²SCAN_eV": -0.62, "final-state_part_in_r²SCAN_eV": 0.01}], "in_r²SCAN": {"bader_charge_without_and_with_the_hole_e": [-0.41, -0.02], "correction_for_the_hole's_images_already_included_eV": 0.0}}, {"line": "Si 2p3/2", "atom": "Si6", "which_is": "surface Si bonded to 4 Ni and Si, and to Cl of the species", "atoms_like_it_with_itself": 1, "bond_lengths_ang": {"Ni": [2.32, 2.34, 2.39, 2.41], "Si": [2.45], "species Cl": [2.23]}, "height_over_the_clean_face's_outermost_heavy_atom_ang": 0.0, "binding_energy_eV": {"r²SCAN": 100.22, "RPBE": 100.25, "PBEsol": 100.35}, "shifts": [{"from": "the substrate's own line", "eV": {"r²SCAN": 0.65, "RPBE": 0.58, "PBEsol": 0.59}, "initial-state_part_in_r²SCAN_eV": 0.58, "final-state_part_in_r²SCAN_eV": 0.07}], "in_r²SCAN": {"bader_charge_without_and_with_the_hole_e": [0.66, -0.1], "correction_for_the_hole's_images_already_included_eV": 0.0}}, {"line": "Ni 2p3/2", "atom": "Ni7", "which_is": "surface Ni bonded to 5 Si, and to Al of the species", "atoms_like_it_with_itself": 1, "bond_lengths_ang": {"Si": [2.27, 2.33, 2.37, 2.41, 2.57], "species Al": [2.43]}, "height_over_the_clean_face's_outermost_heavy_atom_ang": -0.1, "binding_energy_eV": {"r²SCAN": 853.38, "RPBE": 853.33, "PBEsol": 853.32}, "shifts": [{"from": "the substrate's own line", "eV": {"r²SCAN": -0.36, "RPBE": -0.35, "PBEsol": -0.35}, "initial-state_part_in_r²SCAN_eV": -0.41, "final-state_part_in_r²SCAN_eV": 0.05}], "in_r²SCAN": {"bader_charge_without_and_with_the_hole_e": [-0.7, -0.28], "correction_for_the_hole's_images_already_included_eV": 0.0}}], "agreement_of_the_functionals": {"shifts_whose_sign_they_agree_on": 7, "shifts_whose_sign_they_disagree_on": 0, "their_mean_span": "0.08 eV, or 7% of the shifts' mean size"}, "clean_face's_top_atoms'_binding_energies_in_r²SCAN_eV": ["Si bonded to 4 Ni and Si, 0.0 Å deep: 98.99", "Ni bonded to 4 Si, 0.0 Å deep: 852.90", "Si bonded to 5 Ni, 0.0 Å deep: 99.49", "Ni bonded to 5 Si, 0.1 Å deep: 852.82", "Ni bonded to 6 Si, 1.4 Å deep: 853.49", "Si bonded to 6 Ni and Si, 1.7 Å deep: 99.35", "Ni bonded to 6 Si, 2.0 Å deep: 853.55"], "structure": {"about": "In Å, with z along the outward normal. The atoms with lines are numbered, and the rest of the species and the slab's nearest atoms follow.", "cell_ang": [[10.179, 0.0, 0.0], [0.0, 11.095, 0.0], [0.0, 0.0, 22.0]], "atoms": ["Al1 0.00 0.00 0.00", "Cl2 0.63 2.37 0.00", "C3 -1.97 0.39 0.36", "C4 0.92 -0.82 1.50", "Ni5 -1.61 0.20 -1.83", "Si6 0.03 1.83 -2.09", "Ni7 0.91 -0.42 -2.22", "H 0.62 -0.37 2.45", "H 2.00 -0.71 1.40", "H 0.70 -1.89 1.55", "H -2.80 0.86 -0.19", "H -1.71 1.15 1.11", "H -2.39 -0.48 0.86", "Si -0.74 -0.61 -3.75", "Si 2.73 -1.87 -2.14", "Ni -1.53 2.91 -3.44", "Si 1.94 1.27 -3.52", "Si -3.01 1.18 -3.47", "Si -2.43 -1.99 -2.16", "Ni 1.00 3.48 -3.53", "Ni 1.01 -2.06 -4.10", "Si 0.21 -2.89 -2.12", "Ni 3.43 0.35 -2.11", "Ni -4.15 -0.41 -2.23", "Si 5.14 1.76 -2.17", "Ni 0.91 0.17 -5.30", "Si 0.07 2.35 -5.31", "Ni -1.61 0.83 -5.35"]}, "run_times": ["the ground state of a slab in VASP, in PBEsol and then RPBE and then r²SCAN (90 atoms): 1,867 s on 16 vCPUs (AMD EPYC).", "a core hole of a slab in VASP, in PBEsol and then RPBE and then r²SCAN, 7 runs (90 atoms): 1,224 to 1,831 s each on 16 vCPUs (AMD EPYC, Intel Xeon)."]}